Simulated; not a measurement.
{"formula": "TiGeTe6", "space_group": "C2/m", "property": "point defect", "of": {"defect": "interstitial H"}, "method": {"name": "DD-RSH-CAM supercell at one k-point, with the atoms held where r²SCAN+rVV10 left them after a search in PBEsol, and corrected for its size", "program": "VASP 6.6.1, with our DFT code for the band gap and the permittivities, and pydefect 0.10.1 for the correction", "known_error": "Hydrogen's levels were 0.13 eV from measured ones on average in eight semiconductors."}, "notes": ["Only its likeliest places were calculated, so a lower one may have been missed. Only the nearest neighbours are listed, so longer bonds may be left out."], "caution": "Some of these results are doubtful; see the notes after them.", "structure": {"cell": {"a": 14.289, "b": 3.916, "c": 17.631, "beta": 104.96}, "sites": [["Ti", "4i", 0.2357, 0, 0.2598], ["Ge", "4i", 0.2203, 0, 0.4066], ["Te", "4i", 0.0893, 0, 0.1163], ["Te", "4i", 0.1281, 0, 0.6545], ["Te", "4i", 0.1831, 0, 0.8202], ["Te", "4i", 0.3456, 0, 0.9812], ["Te", "4i", 0.3746, 0, 0.5361], ["Te", "4i", 0.4149, 0, 0.7459]], "relaxed_in": "r²SCAN+rVV10", "starting_structure": "a calculated one from the Materials Project"}, "values": {"host_band_gap_eV": 0.52, "stable_charges": [1, -1], "further_charges_may_be_stable": true, "transition_levels": [{"charges": "+1/-1", "above_valence_band_eV": 0.43, "below_conduction_band_eV": 0.1}]}, "ground_state": {"method": "r²SCAN+rVV10", "program": "our DFT code", "energy_above_hull_meV_per_atom": 0, "magnetic_order": "none"}, "notes_on_the_results": {"notes": ["Those differ slightly, which adds to the error of any difference between the runs, and can by itself fail a check.", "Charges from +1 to −1 were calculated, in a supercell of 80 atoms whose images lie 12.1 Å apart. There, at one mean-value k-point, away from Γ, VASP relaxed 13 defect structures with PBEsol, and then, with r²SCAN+rVV10, the best at each charge that the defect held. A relaxation stops, often at its first step in the second functional, once it is predicted to gain under 4 meV more in the first or 8 meV in the second, and that gain is counted. One that runs out of steps may have up to 50 meV left. The size correction (after Kumagai and Oba) uses a static permittivity of 9 to 66 by axis, from our DFT code's perturbation theory with r²SCAN. That functional gives this crystal a direct gap of only 0.53 eV, so the permittivity is a rough one, from a coarse k-mesh that avoids the points of high symmetry.", "VASP then ran DD-RSH-CAM on three of the defect's structures and on the perfect cell, with the atoms held. Those are the states that were stable in r²SCAN or might become so, and the hybrid hasn't tested any other charge. The valence-band top is the perfect cell's highest level, moved by r²SCAN's step from its k-point to the true top, and the gap of 0.5 eV is DD-RSH-CAM's by our DFT code. These values leave out spin–orbit coupling, which narrows the ground state's gap by 0.05 eV. DD-RSH-CAM's share of exact exchange falls from 100% at short range to 4% at long range, which is the inverse of the crystal's electronic permittivity, and is half way between at 0.4 Å. Where a band edge is made of d levels whose shell isn't full, DD-RSH-CAM's gap can be far too wide: by 1 to 3 eV in the monoxides from MnO to NiO (Liu et al., 2020, J. Phys.: Condens. Matter 32, 015502). In our tests it is 0.7 eV too wide in TiO₂, whose shell is empty, and in LiCoO₂, whose cobalt has no moment, it is 6.5 eV where HSE06 gives 4.2.", "As the Fermi level rises through the gap, the defect's charge goes from +1 to −1. (+1/−1) lies 0.43 eV above the valence-band top and 0.10 eV below the conduction-band bottom. It takes more than one electron at once, but there the charge 0 lies 0.09 eV higher by a hydrogen-like estimate, so near that a negative U isn't shown.", "Counting from the valence-band top, the study from r²SCAN+rVV10's energies, in HSE06's gap of 0.6 eV, has (+1/−1) at 0.40 eV. That puts (+1/−1) 0.16 eV below HSE06's conduction-band bottom.", "At a charge of +1, it has 1 Te at 1.67 Å. At a charge of −1, it has 2 Te at 1.78 to 2.05 Å.", "The level (+1/−1) lies so near the conduction-band bottom that the charge −1 may not be stable.", "The remaining notes are on the crystal's structure and ground state.", "In r²SCAN+rVV10, a gap as narrow as this crystal's is often half the real one, or less."]}, "run_times": {"this_property": ["Our DFT code, r²SCAN DFPT permittivity and Born charges with their ground state (16 atoms, 90 k-points, 240-point k-mesh for the density and further k-points of its own for the field's response): 4.0 min on 16 vCPUs (AMD EPYC).", "Our DFT code, RPA@r²SCAN dielectric matrix at one q-point with its ground state (16 atoms, 3 k-points, 1,988 empty bands, 150 eV screening cutoff): 93 s on 16 vCPUs (AMD EPYC).", "Our DFT code, DD-RSH-CAM single point, 2 runs (16 atoms, 40 k-points): 2.5 to 4.7 min each on 32 vCPUs (AMD EPYC).", "Our DFT code, DD-RSH-CAM's screened stand-in single point with band energies (16 atoms, 40 k-points, bands at 9 k-points): 3.9 min on 32 vCPUs (AMD EPYC).", "Our DFT code, r²SCAN single point (16 atoms, 24 k-points): 12 s on 4 vCPUs (AMD EPYC).", "Our DFT code, r²SCAN single point (16 atoms, 90 k-points): 7 s on 16 vCPUs (AMD EPYC).", "Our DFT code, r²SCAN single point with band energies, 4 runs (16 atoms, 60 k-points): from 11 s (bands at 11 k-points) to 37 s (bands at 88 k-points) on 16 vCPUs (AMD EPYC), summing to 91 s.", "Our DFT code, HSE06 single point with band energies (16 atoms, 40 k-points, bands at 9 k-points): 6.9 min on 32 vCPUs (AMD EPYC).", "Our DFT code, HSE06 single point (16 atoms, 40 k-points): 4.3 min on 32 vCPUs (AMD EPYC).", "Our DFT code, r²SCAN single point with band energies (16 atoms, 48 k-points, bands at 4 k-points): 25 s on 4 vCPUs (AMD EPYC).", "Our DFT code, r²SCAN DFPT permittivity and Born charges with their ground state (16 atoms, 24 k-points): 7.0 min on 16 vCPUs (AMD EPYC).", "Our DFT code, r²SCAN DFPT Γ-point phonons with their ground state (16 atoms, 24 k-points): 36 min on 16 vCPUs (AMD EPYC).", "pydefect, finite-size charge corrections, 15 runs: 2 to 4 s each on 4 vCPUs, summing to 42 s.", "Its runs, timed or not, include those on the perfect crystal, and the semilocal search for the defect's structures."]}}